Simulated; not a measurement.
{"formula": "IrSe2", "space_group": "Pnma", "property": "Seebeck coefficient against doping and temperature", "of": {"carriers": "holes"}, "method": {"name": "Boltzmann equation at a constant relaxation time, on HSE06's bands with spin–orbit coupling, as our own script fitted them to its levels and r²SCAN's", "program": "The DFT code and BoltzTraP2 26.3.1", "known_error": "In our tests on five undoped semimetals at 300 K, it had the wrong sign in two, and missed the measured coefficients by 8 to 79 μV/K, while it gave another, Fe₂VAl, a false gap of about 1 eV. In later tests with the DFT code on ScAs and WSi₂, whose bands overlap by over 1 eV, it had the right signs, and missed their small coefficients by up to 7 μV/K. Our only test on a doped crystal whose bands overlap by over 0.1 eV in r²SCAN was Cu₃SbSe₄, which is really a semiconductor, and there it missed measured coefficients by up to 370 μV/K."}, "notes": ["BoltzTraP2 interpolated the bands from 738 k-points that symmetry leaves distinct, and misses further points near the edges by about 4 meV.", "Each mass is that of one parabolic band with as many holes and the same conductivity or Seebeck coefficient. Those are of the holes alone, and count the undoped crystal's own among them.", "The values without an axis are for grains of all orientations side by side.", "While one sign of carrier conducts, the coefficient depends on how the relaxation time changes with energy, and not on its length. The second set of values has scattering in proportion to the density of states, which in doped crystals missed measurements by more, nearly always falling short, and sometimes had the wrong sign. Among undoped semimetals it had the measured sign in CoSi, NbP, NbAs, TaAs and ScAs, but on r²SCAN's bands not in Fe₂VAl.", "Doping only moves the Fermi level in the static crystal's bands, which is crude at 10²¹ per cm³. Phonon drag and polarons are left out, and whether the crystal can be so doped or so heated isn't calculated.", "The remaining notes are on the crystal's structure and ground state.", "A crystal with this formula and space group has been made, but this one began from another, predicted structure, and needn't have the same arrangement of atoms."], "caution": "Some of these results are doubtful; see the notes after them.", "structure": {"cell": {"a": 12.444, "b": 3.746, "c": 5.115}, "sites": [["Ir", "4c", 0.1348, 0.25, 0.0278], ["Se", "4c", 0.3088, 0.25, 0.8066], ["Se", "4c", 0.4475, 0.25, 0.2707]], "relaxed_in": "r²SCAN", "starting_structure": "a calculated one from the Alexandria database"}, "values": {"net_doping_per_cm3": [1e+18, 1e+19, 1e+20, 1e+21], "seebeck_coefficient_microvolt_per_K": {"300 K": [37, 37, 40, 31], "600 K": [39, 39, 42, 49], "900 K": [34, 34, 37, 52]}, "seebeck_coefficient_with_scattering_by_density_of_states_microvolt_per_K": {"300 K": [32, 32, 36, 27], "600 K": [29, 29, 32, 31], "900 K": [21, 22, 23, 29]}, "seebeck_coefficient_by_axis_microvolt_per_K": {"a": {"300 K": [57, 57, 59, 37], "600 K": [67, 67, 69, 63], "900 K": [70, 70, 72, 74]}, "b": {"300 K": [28, 29, 31, 21], "600 K": [20, 20, 23, 29], "900 K": [5, 5, 8, 21]}, "c": {"300 K": [-22, -21, -17, 24], "600 K": [-28, -28, -22, 38], "900 K": [-29, -28, -23, 33]}}, "conductivity_over_relaxation_time_1e18_per_ohm_m_s": {"300 K": [50, 50, 53, 85], "600 K": [59, 59, 61, 83], "900 K": [69, 69, 70, 85]}, "conductivity_over_relaxation_time_by_axis_1e18_per_ohm_m_s": {"a": {"300 K": [73, 73, 78, 150], "600 K": [89, 90, 93, 140], "900 K": [100, 100, 110, 140]}, "b": {"300 K": [62, 62, 65, 92], "600 K": [70, 71, 72, 88], "900 K": [79, 79, 80, 88]}, "c": {"300 K": [15, 15, 15, 15], "600 K": [18, 18, 18, 19], "900 K": [22, 22, 22, 23]}}, "undoped_seebeck_coefficient_microvolt_per_K": {"300 K": 37, "600 K": 38, "900 K": 34}, "undoped_seebeck_coefficient_with_scattering_by_density_of_states_microvolt_per_K": {"300 K": 32, "600 K": 29, "900 K": 21}, "undoped_seebeck_coefficient_by_axis_microvolt_per_K": {"a": {"300 K": 57, "600 K": 67, "900 K": 70}, "b": {"300 K": 28, "600 K": 20, "900 K": 5}, "c": {"300 K": -22, "600 K": -28, "900 K": -29}}, "undoped_conductivity_over_relaxation_time_1e18_per_ohm_m_s": {"300 K": 50, "600 K": 59, "900 K": 69}, "undoped_conductivity_over_relaxation_time_by_axis_1e18_per_ohm_m_s": {"a": {"300 K": 73, "600 K": 89, "900 K": 100}, "b": {"300 K": 62, "600 K": 70, "900 K": 79}, "c": {"300 K": 15, "600 K": 18, "900 K": 22}}, "undoped_carriers_of_each_sign_per_cm3": {"300 K": 4.2e+20, "600 K": 5.4e+20, "900 K": 7e+20}, "fermi_level_below_the_valence_band_top_eV": {"300 K": [0.11, 0.11, 0.12, 0.2], "600 K": [0.11, 0.11, 0.12, 0.2], "900 K": [0.1, 0.1, 0.11, 0.19]}, "conductivity_mass_in_electron_masses": {"300 K": [0.43, 0.43, 0.42, 0.42], "600 K": [0.44, 0.44, 0.44, 0.47], "900 K": [0.5, 0.5, 0.5, 0.55]}, "seebeck_mass_in_electron_masses": {"300 K": [2.4, 2.4, 2.4, 1.6], "600 K": [1.9, 1.9, 1.9, 1.6], "900 K": [1.7, 1.7, 1.7, 1.5]}, "highest_power_factor_over_relaxation_time_1e10_W_per_m_K2_s": {"300 K": 12, "600 K": 20, "900 K": 23}, "doping_at_that_power_factor_per_cm3": {"300 K": 4e+20, "600 K": 9e+20, "900 K": 1e+21}, "seebeck_coefficient_at_that_power_factor_microvolt_per_K": {"300 K": 43, "600 K": 50, "900 K": 52}, "overlap_of_these_bands_eV": 0.33}, "ground_state": {"method": "r²SCAN", "program": "dft", "energy_above_hull_meV_per_atom": 33, "magnetic_order": "none"}, "notes_on_the_results": {"notes": ["The bands are r²SCAN's, corrected by a fit to HSE06's own levels at 50 k-points. Near the edges the fit misses a point that is left out of it by about 14 meV, on average.", "The bands have an overlap of 0.33 eV, against an overlap of 0.30 eV in r²SCAN with spin–orbit coupling. A narrow gap or an overlap can change much with the method, and these results with it. HSE06 was made self-consistent on a thin k-mesh, which can widen a narrow gap by about 0.05 eV.", "Within 0.3 eV of their top, the valence bands have maxima at a point near k = (0, 0.28, 0) (2 valleys). Here k is in the reciprocal axes of the conventional cell. Near the valence band's top the fit misses one of HSE06's own levels by 28 meV, so a valley there may be only the fit's, and the holes' masses and coefficients may be well off. Valleys with a barrier of under 15 meV between them count as one.", "If the real crystal has a gap, even HSE06 may leave it too narrow or closed, since the structure was relaxed without one, which can move the bonds that set it.", "The undoped crystal's own electrons and holes change the coefficient by 10 μV/K or more up to 10²¹ per cm³ at 300 K, up to 10²¹ at 600 K and up to 10²¹ at 900 K, and the second set's often at heavier doping and lower temperature too. Those values hang on the overlap, and on giving electrons and holes the same relaxation time.", "The undoped values hang on the overlap, and the coefficient above all on the assumption that electrons and holes have the same relaxation time.", "The highest power factor is sought among the dopings of 10¹⁷ to 10²¹ per cm³ that give the coefficient the carriers' own sign, and leave the Fermi level within 0.5 eV of the overlap. At 900 K it is still rising at one of those limits. At 300, 600 and 900 K its coefficient is under 100 μV/K in size, so the carriers' own conduction of heat would leave a poor thermoelectric.", "The remaining notes are on the crystal's structure and ground state.", "The crystal lies 33 meV per atom above another structure of this formula, a measured one (COD 9009096) in space group Pnma too but with its atoms arranged differently."]}, "run_times": {"this_property": ["r²SCAN+SOC single point with band energies, 16 runs (12 atoms, 240 k-points): from 20 s (bands at 66 k-points) to 96 s (bands at 64 k-points) on 16 vCPUs, summing to 15 min.", "Gaussian-process model of a hybrid's correction to the bands, 4 runs: 2 to 4 s each on 4 vCPUs (AMD EPYC), summing to 11 s.", "HSE06+SOC single point with band energies, 6 runs (12 atoms, 18 k-points, light settings): from 86 s to 2.4 min (both of those: bands at 6 k-points) on 32 vCPUs (Intel Xeon), summing to 12 min.", "BoltzTraP2, band interpolation and Boltzmann transport (12 atoms, 7 bands, 738 irreducible k-points): 14 s on 4 vCPUs (AMD EPYC).", "BoltzTraP2, band interpolation and search for valleys (12 atoms, 7 bands, 738 irreducible k-points): 13 s on 4 vCPUs (AMD EPYC).", "Together these used 10 vCPU-hours."]}}